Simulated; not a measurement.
{"formula": "LiSr2RuO6", "space_group": "P2_1/c", "property": "magnetic ground state among collinear orders", "method": {"name": "r²SCAN", "program": "dft", "known_error": "On oxides and halides that come out as metals without a U in our tests, it told rightly whether a magnet has a net moment or is an antiferromagnet in 25 of 44, and gave moments to 32 of 38 that have no magnetic order. Its competing phases and elements may have used any of our builds. Put on one zero, their energies agreed within 0.13 meV per atom in nine of ten, but about one magnetic run in fifty ended in another state."}, "notes": ["The moments are spins alone, and a site's is that within a sphere whose radius is about 0.4 of its atom's shortest bond. That holds only a third to three quarters of a 4d or 5d ion's spin.", "A label such as O2 counts that element's sites, in the structure's order.", "The polarisation is averaged over about 0.1 eV.", "Without a U, r²SCAN can turn an insulating oxide or halide with moments into a metal.", "r²SCAN can give a metal moments that are too large, or that the real one lacks, and can choose the wrong order."], "caution": "Some of these results are doubtful; see the notes after them.", "structure": {"cell": {"a": 5.56, "b": 5.507, "c": 9.551, "beta": 125.53}, "sites": [["Li", "2a", 0, 0, 0], ["Sr", "4e", 0.2501, 0.0065, 0.7493], ["Ru", "2d", 0.5, 0, 0.5], ["O", "4e", 0.2199, 0.0011, 0.2608], ["O", "4e", 0.2741, 0.7307, 0.0212], ["O", "4e", 0.2923, 0.2503, 0.0208]], "relaxed_in": "r²SCAN", "starting_structure": "a calculated one from the Alexandria database"}, "values": {"magnetic_order": "ferromagnetic", "kind_of_order_is_decided_in_this_method": true, "net_moment_μB_per_formula_unit": 1.0, "magnetisation_T": 0.098, "site_moments_μB": {"Ru": 0.55, "O2": 0.03}, "spin_polarisation_at_fermi_level_percent": 99, "whole_band_gap_of_the_insulating_spin_eV": 0.71, "list_of_orders": [{"order": "parallel spins", "energy_meV_per_magnetic_atom": 0}, {"order": "spins opposed in 1/5 of the Ru–Ru pairs at 5.51 Å and half at 5.56 Å", "energy_meV_per_magnetic_atom": 10.4}, {"order": "spins opposed in 2/5 of the Ru–Ru pairs at 5.51 Å and none at 5.56 Å", "energy_meV_per_magnetic_atom": 12.2}, {"order": "spins opposed in 2/5 of the Ru–Ru pairs at 5.51 Å and all at 5.56 Å", "energy_meV_per_magnetic_atom": 14.8}]}, "ground_state": {"method": "r²SCAN", "program": "dft", "energy_above_hull_meV_per_atom": 11}, "notes_on_the_results": {"notes": ["By their coarse meshes of k-points, the list's energies can be several meV off.", "This is the lowest state found from ten collinear starts. The list's distances and energies, per Ru, are from rougher runs with fewer k-points, on the structure relaxed from parallel spins. With the two compared states relaxed and with the full k-points, the best other state of short period (spins opposed in 2/5 of the pairs at 5.51 Å and all at 5.56 Å) lies 13.0 meV per Ru higher. An order that turns over less often, as with two layers up and two down, or unevenly, as with one spin in four, lies closer to parallel spins, at +10.6 meV per Ru with the full k-points, but isn't counted as the best other state. The list leaves out further states, from +20 up.", "It is a half-metal, with its gap in the minority spin.", "The ground state leaves out spin–orbit coupling, which is strong on Ru, and can change or remove the moments, and with them the order and any gap."]}}